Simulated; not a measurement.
{"formula": "BaAl4As2O12", "space_group": "I4/m", "property": "relaxed structure and formation energy", "method": {"name": "r²SCAN", "program": "dft", "known_error": "On oxides and halides in our tests, it missed measured formation enthalpies by 0.07 eV per atom and volumes by 1% on average. Its competing phases and elements may have used any of our builds. Put on one zero, their energies agreed within 0.13 meV per atom in nine of ten, but about one magnetic run in fifty ended in another state."}, "notes": ["A learned potential took the relaxation's first steps, and DFT finished it. No distortion of lower symmetry was looked for, except any that an order of spins or orbitals brings, so the crystal may be unstable against one.", "The hull is built from a list of measured and predicted phases of these elements, in the same method. Most of those were relaxed by a learned potential and then loosely by DFT, which in a few left the potential's cell as it was.", "A label such as O1 counts that element's sites, in the structure's order.", "The formation energy is relative to bcc Ba, fcc Al, black As (not its usual form) and O₂ molecules.", "Our list of phases has no other structure of this formula, so none was compared.", "The gap in r²SCAN is typically 20 to 30% too narrow, by our tests."], "values": {"formation_energy_eV_per_atom": -2.676, "energy_above_hull_meV_per_atom": 0, "cohesive_energy_eV_per_atom": 5.64, "band_gap_eV": 4.72, "gap_is_direct": true, "least_direct_gap_eV": 4.72, "density_g_per_cm3": 4.95, "volume_Å3_per_atom": 10.36, "magnetic_order": "none", "dimensions_of_bonding": 3, "is_polar": false, "nearest_neighbours_Å": {"As–O": 1.8, "Al–O": 1.86, "Ba–O": 2.68}, "neighbours": {"Ba": "8 O (4 at 2.68 and 4 at 3.05 Å) [4 more O at 3.26 Å]", "Al": "6 O at 1.86 to 1.94 Å [AlO₆ octahedron, angles 79 to 100°]", "As": "6 O at 1.80 to 1.89 Å [AsO₆ octahedron, angles 83 to 97°]", "O1": "1 As at 1.89 Å, 2 Al at 1.93 Å and 2 Ba at 3.05 Å", "O2 and O3": "1 As at 1.80 to 1.83 Å and 2 Al at 1.86 to 1.87 Å", "O4": "1 As at 1.84 Å, 2 Al at 1.94 Å and 1 Ba at 2.68 Å"}, "shortest_distances_of_other_pairs_Å": {"Al–Al": 2.8, "Ba–Al": 3.58, "Ba–Ba": 3.65}, "lowest_mixture_of_other_formulas": [{"formula": "Al2O3", "space_group": "R-3c", "share_of_atoms": 0.395, "formation_energy_eV_per_atom": -3.308, "structure_is_from": "the Materials Project"}, {"formula": "AlAsO4", "space_group": "P3_121", "share_of_atoms": 0.316, "formation_energy_eV_per_atom": -2.175, "structure_is_from": "the Materials Project"}, {"formula": "Ba2As2O7", "space_group": "P-1", "share_of_atoms": 0.289, "formation_energy_eV_per_atom": -2.28, "structure_is_from": "the Materials Project"}], "energy_above_that_mixture_meV_per_atom": -23}, "structure": {"cell": {"a": 9.646, "c": 8.463}, "sites": [["Ba", "4e", 0, 0, 0.2157], ["Al", "16i", 0.1499, 0.337, 0.1653], ["As", "8h", 0.1672, 0.6505, 0], ["O", "8h", 0.1565, 0.1989, 0], ["O", "8h", 0.1613, 0.4641, 0], ["O", "16i", 0.0429, 0.6681, 0.1625], ["O", "16i", 0.153, 0.2049, 0.3387]], "relaxed_in": "r²SCAN", "before_relaxation": {"source": "a guess, made by putting other elements into another crystal's structure, and relaxing or resizing it with learned potentials", "space_group": "I4/m", "cell": {"a": 9.658, "c": 8.452}, "sites": [["Ba", "4e", 0, 0, 0.2184], ["Al", "16i", 0.1496, 0.337, 0.1652], ["As", "8h", 0.1679, 0.6505, 0], ["O", "8h", 0.1564, 0.199, 0], ["O", "8h", 0.1626, 0.4642, 0], ["O", "16i", 0.043, 0.6677, 0.1622], ["O", "16i", 0.1533, 0.2047, 0.3383]]}}, "notes_on_the_results": {"notes": ["Through its 8 O, Ba shares a face with 1 Ba, edges with 4 Al, and corners with 8 Al and 8 As. Through its 6 O, Al shares edges with 1 Ba, 2 Al and 2 As, and corners with 2 Ba, 2 Al (Al–O–Al 127°) and 2 As. Through its 6 O, As shares edges with 4 Al, and corners with 4 Ba and 4 Al.", "The relaxed crystal is itself among the listed phases, one built by analogy with a form of BaAl₄Sb₂O₁₂.", "No moments survive from a start with parallel spins.", "The band gap is direct, at Γ."]}, "run_times": {"relaxation_and_ground_state": ["The learned potential PET-MAD, first guess at the structure, which DFT may not use (38 atoms): 14 s on 4 vCPUs (AMD EPYC).", "r²SCAN single point, 2 runs (38 atoms): 8 s (3×3×3 k-mesh, spin-polarised) and 10 s (96 k-points) on 16 vCPUs (AMD EPYC).", "r²SCAN relaxation (38 atoms, 3×3×3 k-mesh, 5 steps): 10 s on 16 vCPUs (AMD EPYC).", "r²SCAN single point with band energies (38 atoms, 3×3×3 k-mesh, bands at 46 k-points): 16 s on 16 vCPUs (AMD EPYC).", "r²SCAN single point with band energies (38 atoms, 3×3×3 k-mesh, bands at 3 k-points): 12 s on 4 vCPUs (AMD EPYC).", "Together these used 13 vCPU-minutes."]}}